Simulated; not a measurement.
{"material": "Bi(0001) on Mg-ended KMgF₃(001) (cubic perovskite structure)", "family": "metal films on oxides and halides", "design": {"metal": "Bi(0001)", "substrate": "KMgF3(001):Mg"}, "interface": "Bi(0001) on Mg-ended KMgF₃(001) (cubic perovskite structure)", "metal_structure": "α-arsenic", "model": "A clean film on a clean face, at 0 K. It is strained to a common cell with at least six of its atoms to a layer, and never to a smaller one or a multiple of that, even where the two lattices match, so it usually meets the face at many different sites. The work of adhesion is the work to part them, or twice the metal's surface energy if that is less. The contact angle follows from it by the Young–Dupré equation.", "method": "r²SCAN+rVV10 with PAW, in the DFT code. The learned potential PET-MAD searched for the face's reconstruction and the film's placing, and DFT relaxed the lowest that it found, with the ceramic's lower half held and the film's outer layers rigid. There is no dipole correction. Each material's crystal, the ceramic's surface energy and the metal's were calculated once beforehand, and aren't among this design's timed runs. The crystals are from the DFT code, and a surface energy whose method isn't given above is from the DFT code.", "check_against_measurements": {"summary": "The work of adhesion was compared with published wetting, mostly read at second hand (Harding 1970, Ogino 1973, Li 1992, Gladkikh 2015, and others). Nearly all is of liquid drops, whose works were divided by 0.78, the median ratio of the liquids' measured tensions to the calculated surface energies. On 46 pairs, changes were 0.73 J/m² off, against 0.84 for predicting none, but changes of substrate alone were no better than predicting none, and Fe, Co and Ni on silica came out about 1 J/m² too low. So the least change is supported only for a change of metal. A single contact angle, fitted to all pairs, does better, at 0.60. Pairs that reacted in the laboratory were left out, though some are allowed here, such as Ti on MgO. The angle was not scored, and the height and the barrier are unchecked. Three pairs that were found later, on Y₂O₃ and BaTiO₃, were missed by 0.4 to 0.6 J/m², and leave those figures nearly as they are. Only 16 of the listed crystals were compared, so the rest are unchecked, as are films of Sb, Bi and compounds.", "properties": {"work of adhesion": {"bar": "missed, with an error in a change of 0.73 J/m² where at most 0.45 was allowed, and 73% of signs right where 80% were needed", "least_change_taken_as_resolved": "0.8 J/m²"}}, "failed": {"a work of adhesion's change between two substrates": "an error in a change of 0.68 J/m², against a bar of 0.45 and 0.60 for predicting no change"}}, "warnings": ["This face's ending names its highest atoms, or an ionic crystal's highest cation, which needn't make up its whole outer plane.", "There is no spin–orbit coupling, which weakens the bonds of metallic bismuth, and lowers the conduction edge of a compound of lead or bismuth."], "work_of_adhesion_J_per_m2": 0.25, "work_to_part_J_per_m2": 0.25, "work_to_part_before_sides_relax_J_per_m2": 0.25, "work_to_part_by_PET_MAD_J_per_m2": 0.08, "given_back_as_sides_relax_J_per_m2": {"film": 0.0, "ceramic": 0.0}, "contact_angle_degrees": 102, "metal_surface_energy_J_per_m2": 0.31, "ceramic_surface_energy_mean_of_both_faces_J_per_m2": 0.71, "first_layer_above_highest_ceramic_atom_angstrom": 3.12, "first_layer_to_nearest_ceramic_atom": {"Bi–K": {"least_angstrom": 5.46, "mean_angstrom": 5.61, "film_atoms": 6, "film_atoms_near_the_least": 5, "near_means_within_angstrom": 0.35}, "Bi–F": {"least_angstrom": 3.2, "mean_angstrom": 3.39, "film_atoms": 6, "film_atoms_near_the_least": 5, "near_means_within_angstrom": 0.35}, "Bi–Mg": {"least_angstrom": 3.28, "mean_angstrom": 3.45, "film_atoms": 6, "film_atoms_near_the_least": 5, "near_means_within_angstrom": 0.35}}, "in_the_top_angstrom_of_a_cell_of_the_bare_face": "2 F and 1 Mg", "area_angstrom2": 109.9, "film_principal_strains": [0.0607, -0.0243], "angle_as_laid_between_film_shortest_in_plane_bond_and_face_shortest_repeat_degrees": 0.0, "k_mesh": [3, 2, 1], "electron_barrier_with_HSE06_edges_eV": 4.86, "ceramic_HSE06_gap_on_its_mesh_eV": 9.71, "barrier_range_over_the_middle_atoms_eV": 0.06, "barrier_definition": "The bulk's HSE06 conduction edge, lined up on the electrostatic potential at the slab's middle atoms, less the slab's r²SCAN+rVV10 Fermi level. The range is the span of those atoms' line-ups. That span is between single sites of a thin, relaxed slab, and isn't the mean's error. In 173 test designs the innermost atoms alone moved the mean by at most about 0.25 eV.", "crystals": ["KMgF₃ is indexed in Pm-3m, with a = 3.962 Å, as DFT relaxed it. It started from the Crystallography Open Database's entry 9006966, which PET-MAD relaxed first.", "Bi is indexed in R-3m, with a = 4.521 Å, c = 12.034 Å, as DFT relaxed it. It started from the Crystallography Open Database's entry 9009658, which PET-MAD relaxed first."], "structure_relaxed_by_PET_MAD": {"cell_angstrom": [[3.962, 7.924, 0.0], [-11.886, 3.962, 0.0], [0.0, 0.0, 34.119]], "elements": ["K", "K", "K", "K", "K", "K", "K", "F", "F", "F", "F", "F", "F", "F", "Mg", "Mg", "Mg", "Mg", "Mg", "Mg", "Mg", "F", "F", "F", "F", "F", "F", "F", "F", "F", "F", "F", "F", "F", "F", "K", "K", "K", "K", "K", "K", "K", "F", "F", "F", "F", "F", "F", "F", "Mg", "Mg", "Mg", "Mg", "Mg", "Mg", "Mg", "F", "F", "F", "F", "F", "F", "F", "F", "F", "F", "F", "F", "F", "F", "K", "K", "K", "K", "K", "K", "K", "F", "F", "F", "F", "F", "F", "F", "Mg", "Mg", "Mg", "Mg", "Mg", "Mg", "Mg", "F", "F", "F", "F", "F", "F", "F", "F", "F", "F", "F", "F", "F", "F", "Bi", "Bi", "Bi", "Bi", "Bi", "Bi", "Bi", "Bi", "Bi", "Bi", "Bi", "Bi", "Bi", "Bi", "Bi", "Bi", "Bi", "Bi", "Bi", "Bi", "Bi", "Bi", "Bi", "Bi", "Bi", "Bi", "Bi", "Bi", "Bi", "Bi", "Bi", "Bi", "Bi", "Bi", "Bi", "Bi"], "positions_angstrom": [[-7.924, 3.962, 5.567], [-7.924, 7.924, 5.567], [-3.962, 3.962, 5.567], [-3.962, 7.924, 5.567], [-11.886, 3.962, 5.567], [0.0, 3.962, 5.567], [0.0, 7.924, 5.567], [-5.943, 5.943, 5.5], [-5.943, 9.905, 5.5], [-1.981, 5.943, 5.5], [-5.943, 1.981, 5.5], [-9.906, 5.943, 5.5], [1.981, 5.943, 5.5], [-1.981, 1.981, 5.5], [-5.943, 5.943, 7.466], [-5.943, 9.906, 7.466], [-1.981, 5.943, 7.466], [-5.943, 1.981, 7.466], [-9.905, 5.943, 7.466], [1.981, 5.943, 7.466], [-1.981, 1.981, 7.466], [-7.924, 5.943, 7.494], [-7.924, 9.905, 7.494], [-3.962, 5.943, 7.494], [-3.962, 9.905, 7.494], [0.0, 1.981, 7.494], [0.0, 5.943, 7.494], [-3.962, 1.981, 7.494], [-5.943, 3.962, 7.494], [-5.943, 7.924, 7.494], [-1.981, 3.962, 7.494], [-1.981, 7.924, 7.494], [-9.905, 3.962, 7.494], [1.981, 3.962, 7.494], [1.981, 7.924, 7.494], [-7.924, 3.962, 9.465], [-7.924, 7.924, 9.465], [-3.962, 3.962, 9.465], [-3.962, 7.924, 9.465], [0.0, 0.0, 9.465], [0.0, 3.962, 9.465], [0.0, 7.924, 9.465], [-5.943, 5.943, 9.465], [-5.943, 9.905, 9.465], [-1.981, 5.943, 9.465], [-5.943, 1.981, 9.465], [-9.905, 5.943, 9.465], [1.981, 5.943, 9.465], [-1.981, 1.981, 9.465], [-5.94, 5.945, 11.456], [-5.938, 9.906, 11.449], [-1.978, 5.944, 11.457], [-5.939, 1.982, 11.445], [-9.902, 5.945, 11.451], [1.985, 5.944, 11.454], [-1.978, 1.982, 11.445], [-7.921, 5.945, 11.47], [-7.921, 9.905, 11.47], [-3.959, 5.944, 11.472], [-3.958, 9.906, 11.464], [0.003, 1.982, 11.466], [0.003, 5.943, 11.471], [-3.959, 1.982, 11.462], [-5.941, 3.964, 11.468], [-5.941, 7.925, 11.472], [-1.979, 3.964, 11.47], [-1.978, 7.924, 11.469], [-9.903, 3.963, 11.468], [1.983, 3.963, 11.472], [1.984, 7.924, 11.467], [-7.915, 3.969, 13.49], [-7.916, 7.926, 13.502], [-3.953, 3.974, 13.493], [-3.955, 7.918, 13.497], [0.008, -0.004, 13.49], [0.008, 3.971, 13.499], [0.006, 7.915, 13.492], [-5.939, 5.942, 13.459], [-5.933, 9.909, 13.444], [-1.976, 5.946, 13.461], [-5.934, 1.983, 13.432], [-9.902, 5.941, 13.447], [1.987, 5.948, 13.455], [-1.979, 1.978, 13.433], [-5.935, 5.944, 15.413], [-5.93, 9.909, 15.381], [-1.971, 5.946, 15.42], [-5.932, 1.985, 15.359], [-9.899, 5.944, 15.387], [1.993, 5.947, 15.406], [-1.974, 1.983, 15.36], [-7.922, 5.94, 15.502], [-7.908, 9.906, 15.492], [-3.955, 5.943, 15.507], [-3.947, 9.906, 15.476], [0.002, 1.979, 15.482], [0.013, 5.943, 15.506], [-3.954, 1.98, 15.474], [-5.933, 3.954, 15.512], [-5.934, 7.932, 15.515], [-1.975, 3.953, 15.508], [-1.969, 7.938, 15.517], [-9.898, 3.962, 15.514], [1.987, 3.961, 15.508], [1.99, 7.934, 15.518], [-3.907, 1.931, 18.847], [-1.931, 5.925, 18.851], [-6.53, 5.92, 18.841], [-11.141, 5.901, 18.844], [-4.597, 9.863, 18.862], [-9.214, 9.876, 18.861], [-1.645, 3.275, 20.373], [0.31, 7.238, 20.415], [-4.3, 7.237, 20.415], [-8.906, 7.243, 20.399], [-6.289, 3.278, 20.378], [-6.959, 11.201, 20.405], [-1.137, 0.577, 22.995], [0.844, 4.539, 22.995], [-3.778, 4.539, 22.995], [-8.4, 4.539, 22.995], [-1.797, 8.502, 22.995], [-6.42, 8.502, 22.995], [-3.558, 1.898, 24.608], [-1.577, 5.86, 24.608], [-6.199, 5.86, 24.608], [-10.822, 5.86, 24.608], [-4.218, 9.822, 24.608], [-8.841, 9.822, 24.608], [-1.357, 3.219, 27.006], [0.624, 7.181, 27.006], [-3.998, 7.181, 27.006], [-8.621, 7.181, 27.006], [-5.979, 3.219, 27.006], [-6.64, 11.143, 27.006], [-1.137, 0.577, 28.619], [0.844, 4.539, 28.619], [-3.778, 4.539, 28.619], [-8.4, 4.539, 28.619], [-1.797, 8.502, 28.619], [-6.42, 8.502, 28.619]]}, "structure_relaxed_by_DFT": {"cell_angstrom": [[3.962, 7.924, 0.0], [-11.886, 3.962, 0.0], [0.0, 0.0, 34.119]], "elements": ["K", "K", "K", "K", "K", "K", "K", "F", "F", "F", "F", "F", "F", "F", "Mg", "Mg", "Mg", "Mg", "Mg", "Mg", "Mg", "F", "F", "F", "F", "F", "F", "F", "F", "F", "F", "F", "F", "F", "F", "K", "K", "K", "K", "K", "K", "K", "F", "F", "F", "F", "F", "F", "F", "Mg", "Mg", "Mg", "Mg", "Mg", "Mg", "Mg", "F", "F", "F", "F", "F", "F", "F", "F", "F", "F", "F", "F", "F", "F", "K", "K", "K", "K", "K", "K", "K", "F", "F", "F", "F", "F", "F", "F", "Mg", "Mg", "Mg", "Mg", "Mg", "Mg", "Mg", "F", "F", "F", "F", "F", "F", "F", "F", "F", "F", "F", "F", "F", "F", "Bi", "Bi", "Bi", "Bi", "Bi", "Bi", "Bi", "Bi", "Bi", "Bi", "Bi", "Bi", "Bi", "Bi", "Bi", "Bi", "Bi", "Bi", "Bi", "Bi", "Bi", "Bi", "Bi", "Bi", "Bi", "Bi", "Bi", "Bi", "Bi", "Bi", "Bi", "Bi", "Bi", "Bi", "Bi", "Bi"], "positions_angstrom": [[-7.924, 3.962, 5.567], [-7.924, 7.924, 5.567], [-3.962, 3.962, 5.567], [-3.962, 7.924, 5.567], [-11.886, 3.962, 5.567], [0.0, 3.962, 5.567], [0.0, 7.924, 5.567], [-5.943, 5.943, 5.5], [-5.943, 9.905, 5.5], [-1.981, 5.943, 5.5], [-5.943, 1.981, 5.5], [-9.906, 5.943, 5.5], [1.981, 5.943, 5.5], [-1.981, 1.981, 5.5], [-5.943, 5.943, 7.466], [-5.943, 9.906, 7.466], [-1.981, 5.943, 7.466], [-5.943, 1.981, 7.466], [-9.905, 5.943, 7.466], [1.981, 5.943, 7.466], [-1.981, 1.981, 7.466], [-7.924, 5.943, 7.494], [-7.924, 9.905, 7.494], [-3.962, 5.943, 7.494], [-3.962, 9.905, 7.494], [0.0, 1.981, 7.494], [0.0, 5.943, 7.494], [-3.962, 1.981, 7.494], [-5.943, 3.962, 7.494], [-5.943, 7.924, 7.494], [-1.981, 3.962, 7.494], [-1.981, 7.924, 7.494], [-9.905, 3.962, 7.494], [1.981, 3.962, 7.494], [1.981, 7.924, 7.494], [-7.924, 3.962, 9.465], [-7.924, 7.924, 9.465], [-3.962, 3.962, 9.465], [-3.962, 7.924, 9.465], [0.0, 0.0, 9.465], [0.0, 3.962, 9.465], [0.0, 7.924, 9.465], [-5.943, 5.943, 9.465], [-5.943, 9.905, 9.465], [-1.981, 5.943, 9.465], [-5.943, 1.981, 9.465], [-9.905, 5.943, 9.465], [1.981, 5.943, 9.465], [-1.981, 1.981, 9.465], [-5.944, 5.946, 11.442], [-5.943, 9.908, 11.437], [-1.981, 5.946, 11.442], [-5.943, 1.983, 11.433], [-9.906, 5.946, 11.439], [1.981, 5.946, 11.441], [-1.981, 1.983, 11.434], [-7.924, 5.947, 11.458], [-7.925, 9.907, 11.457], [-3.962, 5.946, 11.46], [-3.963, 9.907, 11.453], [0.001, 1.984, 11.454], [-0.0, 5.945, 11.46], [-3.962, 1.984, 11.452], [-5.944, 3.966, 11.456], [-5.943, 7.926, 11.46], [-1.981, 3.966, 11.46], [-1.981, 7.925, 11.455], [-9.906, 3.965, 11.454], [1.981, 3.965, 11.462], [1.981, 7.925, 11.454], [-7.923, 3.972, 13.468], [-7.925, 7.928, 13.478], [-3.96, 3.975, 13.47], [-3.964, 7.923, 13.474], [-0.0, 0.003, 13.468], [0.001, 3.972, 13.476], [-0.002, 7.922, 13.47], [-5.942, 5.946, 13.431], [-5.946, 9.915, 13.418], [-1.981, 5.953, 13.433], [-5.945, 1.984, 13.408], [-9.903, 5.94, 13.422], [1.979, 5.956, 13.429], [-1.979, 1.978, 13.411], [-5.94, 5.949, 15.375], [-5.947, 9.915, 15.35], [-1.982, 5.951, 15.379], [-5.945, 1.99, 15.334], [-9.902, 5.948, 15.359], [1.977, 5.952, 15.37], [-1.98, 1.987, 15.339], [-7.928, 5.947, 15.454], [-7.92, 9.916, 15.444], [-3.963, 5.95, 15.468], [-3.958, 9.916, 15.414], [-0.006, 1.985, 15.424], [0.002, 5.952, 15.466], [-3.964, 1.989, 15.403], [-5.941, 3.958, 15.482], [-5.942, 7.939, 15.481], [-1.983, 3.958, 15.474], [-1.981, 7.945, 15.493], [-9.904, 3.966, 15.497], [1.979, 3.966, 15.474], [1.979, 7.94, 15.5], [-3.816, 1.877, 18.598], [-1.844, 5.882, 18.653], [-6.459, 5.878, 18.638], [-11.072, 5.858, 18.61], [-4.493, 9.808, 18.609], [-9.114, 9.831, 18.636], [-1.573, 3.227, 20.179], [0.412, 7.198, 20.218], [-4.216, 7.198, 20.22], [-8.839, 7.196, 20.202], [-6.197, 3.228, 20.173], [-6.853, 11.16, 20.195], [-1.178, 0.567, 22.611], [0.803, 4.53, 22.611], [-3.82, 4.53, 22.611], [-8.442, 4.53, 22.611], [-1.838, 8.492, 22.611], [-6.461, 8.492, 22.611], [-3.599, 1.888, 24.224], [-1.618, 5.85, 24.224], [-6.241, 5.85, 24.224], [-10.863, 5.85, 24.224], [-4.26, 9.812, 24.224], [-8.882, 9.812, 24.224], [-1.398, 3.209, 26.622], [0.583, 7.171, 26.622], [-4.04, 7.171, 26.622], [-8.662, 7.171, 26.622], [-6.021, 3.209, 26.622], [-6.681, 11.133, 26.622], [-1.178, 0.567, 28.235], [0.803, 4.53, 28.235], [-3.82, 4.53, 28.235], [-8.442, 4.53, 28.235], [-1.838, 8.492, 28.235], [-6.461, 8.492, 28.235]]}, "run_times": ["search of a film's placings with PET-MAD (141 atoms): 145 s on 16 vCPUs (AMD EPYC).", "r²SCAN+rVV10 relaxation of a slab, 5 runs (36 to 141 atoms): 29 to 521 s each on 16 vCPUs (AMD EPYC, Intel Xeon).", "r²SCAN+rVV10 relaxation of a joined cell (141 atoms): 349 s on 16 vCPUs (AMD EPYC).", "r²SCAN+rVV10 relaxation of a bare slab, 2 runs (105 atoms): 93 to 125 s each on 16 vCPUs (AMD EPYC).", "r²SCAN+rVV10 relaxation of a bare film in the DFT code, 2 runs (36 atoms): 71 to 118 s each on 16 vCPUs (AMD EPYC, Intel Xeon).", "r²SCAN+rVV10 single point of a crystal (5 atoms): 4 s on 16 vCPUs (AMD EPYC).", "HSE06 single point of a crystal (5 atoms): 10 s on 16 vCPUs (AMD EPYC).", "r²SCAN+rVV10 single point of a joined cell (141 atoms): 63 s on 16 vCPUs (AMD EPYC)."]}